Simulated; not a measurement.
{"formula": "Ba2CaReO6", "space_group": "Fm-3m", "property": "band gap", "method": {"name": "HSE06, without phonons or spin–orbit coupling", "program": "dft", "known_error": "In our one test on a magnet of a 4d or 5d metal HSE06's gap was about 2 eV wider than the measured one, and in 44 magnetic insulators of 3d metals it missed by 0.7 eV on average."}, "notes": ["The least direct gap is taken within one spin.", "HSE06's band edges were sought on its k-mesh, at points where the ground state's bands lie at or near their edges, and where its own levels pointed to a narrower gap. So a place that symmetry doesn't fix is usually taken from those bands, and is only rough.", "HSE06 with spin–orbit coupling isn't set up here for magnets.", "Spin–orbit coupling, which is left out, may change this gap.", "An atomic sphere holds only a third to three quarters of a 4d or 5d ion's spin.", "Coordinates of k are in the reciprocal axes of the conventional cell.", "The remaining notes are on the crystal's structure and ground state.", "Without a U, r²SCAN can turn an insulating oxide or halide with moments into a metal.", "The magnetic orders were compared without spin–orbit coupling, which is strong on Re, and can change which is lowest.", "r²SCAN can give a metal moments that are too large, or that the real one lacks, and can choose the wrong order."], "caution": "Some of these results are doubtful; see the notes after them.", "values": {"band_gap_eV": 1.06, "gap_type": "indirect", "valence_top_at": "near k = (0.55, 0.55, 0)", "conduction_bottom_at": "Γ", "least_direct_gap_eV": 1.26, "least_direct_gap_at": "near k = (0.47, 0.2, 0.2)", "band_gap_with_spin_orbit_eV": null, "sizes_of_the_largest_moments_within_atomic_spheres_μB": {"Re": 0.45}}, "structure": {"cell": {"a": 8.373}, "sites": [["Ba", "8c", 0.25, 0.25, 0.25], ["Ca", "4a", 0, 0, 0], ["Re", "4b", 0.5, 0.5, 0.5], ["O", "24e", 0.2712, 0, 0]], "relaxed_in": "r²SCAN", "starting_structure": "a measured one from the Crystallography Open Database"}, "ground_state": {"method": "r²SCAN", "program": "dft", "energy_above_hull_meV_per_atom": 0, "band_gap_eV": 0.0, "band_gap_with_spin_orbit_eV": 0.0, "magnetic_order": "ferromagnetic"}, "notes_on_the_results": {"notes": ["Both edges belong to the majority spin.", "HSE06's state is the lower of two that were found with the d or f orbitals filled differently, by 24 meV per atom.", "HSE06 can hold up moments and open a false gap in a compound of a 4d or 5d metal that is really a metal, as many ruthenates and molybdates are.", "The structure was relaxed as a metal's, since r²SCAN leaves it no gap.", "The remaining notes are on the crystal's structure and ground state.", "The Re ions lie on a symmetry axis and, by a rough count from the net moment, may have their d level partly filled. Uniform strains that split it led to no clearly lower state, but no run started from a Jahn–Teller distortion that alternates from ion to ion. So r²SCAN could have missed a gap that needs such a distortion, or an order of the orbitals or charges."]}, "run_times": {"this_property": ["HSE06 single point with band energies, 4 runs (10 atoms, 5×5×5 k-mesh, spin-polarised): from 2.6 min (bands at 6 k-points) to 7.5 min (bands at 15 k-points) on 16 vCPUs (AMD EPYC), summing to 19 min.", "PBEsol+U single point, 3 runs (10 atoms, 16 k-points, spin-polarised): 5 to 14 s each on 4 vCPUs (AMD EPYC), summing to 24 s.", "PBEsol+U search for the lowest filling of the orbitals (10 atoms, 16 k-points, spin-polarised, light settings): 46 s on 4 vCPUs (AMD EPYC).", "PBEsol+U single point (10 atoms, 16 k-points, spin-polarised): 6 s on 4 vCPUs (AMD EPYC).", "Together these used 5.3 vCPU-hours."]}}